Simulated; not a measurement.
{"formula": "SrLa2Au3", "space_group": "Cmmm", "property": "relaxed structure and formation energy", "method": {"name": "r²SCAN", "program": "our DFT code", "known_error": "On alloys and other crystals with few anions or none in our tests, it missed measured formation enthalpies by 0.05 eV per atom and volumes by 1.5% on average. Its competing phases and elements may have used any of our builds. Put on one zero, their energies agreed within 0.13 meV per atom in nine of ten, but about one magnetic run in fifty ended in another state."}, "notes": ["A learned potential took the relaxation's first steps, and DFT finished it. No distortion of lower symmetry was looked for, except any that an order of spins or orbitals brings, so the crystal may be unstable against one.", "The values with spin–orbit coupling rest on a further run, with no atom moved. All the others leave it out. In our tests on six compounds, our DFT code and VASP differed by 0.01 eV per atom on average in the coupling's effect on the formation energy.", "The hull is built from a list of measured and predicted phases of these elements, in the same method. Most of those were relaxed by a learned potential and then loosely by DFT, which in a few left the potential's cell as it was.", "In our tests the cohesive energies of 22 transition metals missed by 0.4 eV per atom on average, and a compound carries its elements' errors in proportion.", "The states at the Fermi level are averaged over about 0.1 eV.", "A label such as Au1 counts that element's sites, in the structure's order.", "The formation energy is relative to fcc Sr (ferromagnetic in r²SCAN, unlike the real metal; the moments lower that metal by about 8 meV per Sr atom), double hcp La and fcc Au.", "Our list of phases has no other structure of this formula, so none was compared."], "values": {"formation_energy_eV_per_atom": -0.826, "energy_above_hull_meV_per_atom": 48, "cohesive_energy_eV_per_atom": 4.15, "band_gap_eV": 0.0, "states_at_fermi_level_per_eV_per_atom": 0.77, "unenhanced_sommerfeld_coefficient_mJ_per_K2_per_mol_of_atoms": 1.8, "density_g_per_cm3": 9.78, "volume_Å3_per_atom": 27.07, "magnetic_order": "none", "formation_energy_with_spin_orbit_eV_per_atom": -0.839, "band_gap_with_spin_orbit_eV": 0.0, "states_at_fermi_level_with_spin_orbit_per_eV_per_atom": 0.73, "dimensions_of_bonding": 3, "is_polar": false, "nearest_neighbours_Å": {"La–Au": 3.17, "Sr–Au": 3.26}, "neighbours": {"Sr": "8 Au (4 at 3.26 and 4 at 3.49 Å), 4 La at 3.73 Å and 2 Sr at 3.76 Å", "La": "8 Au (2 at 3.17, 2 at 3.23 and 4 at 3.27 Å), 2 Sr at 3.73 Å and 4 La (2 at 3.76 and 2 at 3.92 Å)", "Au1": "4 La at 3.23 Å and 4 Sr at 3.26 Å", "Au2": "6 La (2 at 3.17 and 4 at 3.27 Å), 2 Au at 3.47 Å and 2 Sr at 3.49 Å"}, "lowest_mixture_of_other_formulas": [{"formula": "LaAu", "space_group": "Cmcm", "share_of_atoms": 0.667, "formation_energy_eV_per_atom": -0.9, "structure_is_from": "the Materials Project"}, {"formula": "SrAu", "space_group": "P2_1/m", "share_of_atoms": 0.333, "formation_energy_eV_per_atom": -0.822, "structure_is_from": "the Materials Project"}], "energy_above_that_mixture_meV_per_atom": 48}, "structure": {"cell": {"a": 5.313, "b": 16.248, "c": 3.763}, "sites": [["Sr", "2a", 0, 0, 0], ["La", "4i", 0, 0.3385, 0], ["Au", "2c", 0.5, 0, 0.5], ["Au", "4j", 0, 0.1813, 0.5]], "relaxed_in": "r²SCAN", "before_relaxation": {"source": "a calculated one from the Alexandria database", "space_group": "Cmmm", "cell": {"a": 5.346, "b": 16.262, "c": 3.79}, "sites": [["Sr", "2a", 0, 0, 0], ["La", "4i", 0, 0.338, 0], ["Au", "2c", 0.5, 0, 0.5], ["Au", "4j", 0, 0.1804, 0.5]]}}, "notes_on_the_results": {"notes": ["No lower state came from starting with parallel or opposed spins."]}, "run_times": {"relaxation_and_ground_state": ["The learned potential PET-MAD, first guess at the structure, which DFT may not use (6 atoms): 9 s on 4 vCPUs (Intel Xeon).", "Our DFT code, r²SCAN single point, 12 runs: from 8 s (6 atoms, 288 k-points, light settings) to 26 s (12 atoms, 120 k-points, spin-polarised, light settings) on 4 vCPUs (Intel Xeon), summing to 3.3 min.", "Our DFT code, r²SCAN single point (12 atoms, 144 k-points, spin-polarised, light settings): 19 s on 16 vCPUs (Intel Xeon).", "Our DFT code, r²SCAN relaxation (6 atoms, 240 k-points, 5 steps): 16 s on 4 vCPUs (Intel Xeon).", "Our DFT code, r²SCAN relaxation (6 atoms, 560 k-points, 4 steps): 16 s on 16 vCPUs (Intel Xeon).", "Our DFT code, r²SCAN single point with band energies (6 atoms, 288 k-points, bands at 236 k-points): 13 s on 16 vCPUs (Intel Xeon).", "Our DFT code, r²SCAN single point with density of states (6 atoms, 140 k-points, 1,120-point k-mesh for the density of states): 24 s on 4 vCPUs (Intel Xeon).", "Our DFT code, r²SCAN+SOC single point with density of states (6 atoms, 140 k-points, 1,120-point k-mesh for the density of states): 22 s on 16 vCPUs (Intel Xeon).", "Together these used 35 vCPU-minutes."]}}